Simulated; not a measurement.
{"formula": "Rb2Ni2UTe4", "space_group": "P-1", "property": "refractive index and optical absorption", "method": {"name": "r²SCAN+rVV10 by independent particles, moved to HSE06's gap, without excitons, local fields, phonons or spin–orbit coupling", "program": "dft", "known_error": "We have no test on magnets, and in our tests on 54 other crystals with direct gaps over 1.2 eV, it missed the refractive index measured below the gap by 3% on average."}, "notes": ["Spin–orbit coupling, which is left out, splits a partly filled f shell, and may change the gap and this spectrum markedly.", "HSE06 can open a false gap in a magnetic chalcogenide, pnictide or intermetallic compound of V, Cr, Fe, Co or Ni that is really a metal, or make a real gap far too wide: in one of our tests three times the measured one.", "The onsets share the error of HSE06's gap. We have no test on such magnets, and in our tests on four magnetic dioxides of actinides HSE06 missed the measured gap by 0.3 eV on average.", "The remaining notes are on the crystal's structure and ground state.", "A partly filled 5f shell has several states in r²SCAN, and a calculation can end in one that is up to 0.1 eV per atom above the lowest, with another gap and another ranking of the magnetic orders. An order of the 5f electrons can distort a crystal far more here than it really does: in our tests it strained a cubic one by 3.5%.", "The ground state's moments on uranium are the spins alone, without the orbital moments that spin–orbit coupling brings. The real moments on uranium, and their order, may be quite different, or they may vanish.", "r²SCAN's large moments can open a gap in a chalcogenide or pnictide of Fe, Co or Ni that is really a metal, as FeSe is, though a real gap may also be over twice as wide.", "r²SCAN+rVV10 can choose the wrong magnetic order, or give one to a crystal that really has none."], "caution": "Some of these results are doubtful; see the notes after them.", "values": {"refractive_index_at_long_wavelengths": 2.98, "electronic_permittivity": 8.85, "refractive_index_at_589_nm": 2.7, "refractive_index_at_589_nm_by_polarisation": {"at 26° from b": 2.54, "at 16° from c": 2.72, "at 16° from a": 3.1}, "birefringence_at_long_wavelengths": 0.834, "birefringence_at_589_nm": 0.562, "abbe_number": null, "onset_of_direct_absorption_at_1_per_μm_eV": 1.45, "onset_above_band_gap_eV": 0.16, "onset_of_direct_absorption_at_10_per_μm_eV": 1.6, "direct_absorption_at_589_nm_per_μm": 25, "efficiency_of_an_ideal_solar_cell_0.5_μm_thick_by_direct_absorption_percent": 27.9}, "structure": {"cell": {"a": 4.257, "b": 8.172, "c": 8.689, "alpha": 71.11, "beta": 89.65, "gamma": 75.16}, "sites": [["Rb", "2i", 0.1229, 0.7358, 0.5483], ["Ni", "2i", 0.2627, 0.3836, 0.0065], ["U", "1a", 0, 0, 0], ["Te", "2i", 0.2309, 0.5945, 0.1753], ["Te", "2i", 0.4673, 0.0593, 0.2309]], "relaxed_in": "r²SCAN+rVV10", "starting_structure": "a calculated one from the Alexandria database"}, "ground_state": {"method": "r²SCAN+rVV10", "program": "dft", "energy_above_hull_meV_per_atom": 55, "magnetic_order": "antiferromagnetic"}, "notes_on_the_results": {"notes": ["Every transition is moved up by 1.00 eV, which makes the least direct gap 1.45 eV, as in HSE06. The band gap in HSE06 is 1.29 eV, and without phonons nothing is absorbed between the two.", "The transition across r²SCAN+rVV10's least direct gap is forbidden or nearly so: its Kane energy 2|p|²/m is under 0.01 eV. The first transition at that point whose mean Kane energy is 1 eV or more lies 2.67 eV higher.", "Some polarisation reaches 1 per μm at 1.45 eV, and at 1.67 eV all of them do, a spread of 0.21 eV. The first polarisation lies at 50° from b and the last nearly perpendicular to the ab plane, 88° apart.", "Up to 8 eV, the mean ε₂, smoothed by 0.1 eV, has peaks of 11 at 1.8 eV, 6.2 at 4.3 eV and 7.3 at 7.4 eV.", "Light of 589 nm lies above the direct gap, so the index there is the real part of a complex one, which we haven't tested and which can change fast with the wavelength. The mean index doesn't rise from 656 nm to 486, where it is 3.15 and 2.23, so it has no Abbe number.", "Sunlight (AM1.5G) offers 36.1 mA/cm² above the band gap of 1.29 eV, of which a film 500 nm thick on a mirror, with no reflection at its front, absorbs 30.6 by direct transitions. With only the radiative loss of a perfect absorber with that gap, a film's efficiency would be 27.9%. That is as uncertain as the absorption near the edge.", "The shift exceeds the gap that it corrects, so the strength of the absorption near the edge is uncertain. Where that absorption is strong, the index is uncertain too, even at long wavelengths. In a magnet one shift for all transitions is crude, and those within an ion's own shell, which colour many such crystals, are missing. With uranium, spin–orbit coupling could lower the edge by anything from almost nothing to about 1.2 eV, and no value from this spectrum is corrected for that. If p, d or f levels of uranium and Te form a band edge, spin–orbit coupling mixes them, which can brighten a weak or forbidden transition, though not one that parity forbids, and can shrink the spread between polarisations. r²SCAN+rVV10 misplaces the f levels of uranium, so the transitions from or to them are unreliable.", "The remaining notes are on the crystal's structure and ground state.", "The crystal's relaxation began in space group C2/m with 9 atoms in the primitive cell, and didn't keep that symmetry.", "The pattern of the opposed spins is in doubt, since the order that was lowest in rougher runs seems to lack a change of structure by which the ground state gained.", "Against the structure on which the magnetic orders were first compared, the lowest one's relaxation strains the crystal by up to 1.1% and shifts atoms by up to 0.20 Å.", "The ground state's band edges weren't searched for again with spin–orbit coupling, so its gap with that may be too wide."]}, "run_times": {"this_property": ["HSE06 single point with band energies, with its SCF unconverged, 3 runs (18 atoms, 18 k-points, bands at 9 k-points, spin-polarised): 2.2 to 6.0 min each on 32 vCPUs, summing to 11 min.", "HSE06 single point with band energies (18 atoms, 18 k-points, bands at 9 k-points, spin-polarised): 42 min on 32 vCPUs (Intel Xeon).", "PBEsol+U single point, 2 runs (18 atoms, 8 k-points, spin-polarised): 30 s to 13 min each on 4 vCPUs (Intel Xeon).", "PBEsol+U search for the lowest filling of the orbitals (18 atoms, 8 k-points, spin-polarised, light settings): 8.3 min on 4 vCPUs (Intel Xeon).", "r²SCAN+rVV10 single point with independent-particle optics, with its SCF unconverged, 3 runs (18 atoms, 240 k-points, spin-polarised): from 12 min (1 k-point for the optics, 68 empty bands) to 48 min (140 empty bands) on 16 vCPUs (Intel Xeon), summing to 81 min.", "r²SCAN+rVV10 single point with independent-particle optics, 2 runs (18 atoms, 240 k-points, spin-polarised): 16 min (1 k-point for the optics, 68 empty bands) and 78 min (140 empty bands, k·p interpolation between the k-points) on 32 vCPUs.", "Together these used 101 vCPU-hours."]}}